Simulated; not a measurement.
{"series": "Monolayers with C on the site of a cation beside a vacancy on the site of an anion", "what_changes": "the host", "about": "These values are gathered from the members' own records, and the series may have further members that aren't given here. A pair of members is compared in the methods that have both. The methods disagree on it if two put it in opposite orders, each by more than any stated margin, and it's otherwise too close to tell if one is within that margin. Signs are counted likewise. A percentage is null where the mean size is within the margin. Agreement between methods doesn't show that they're right.", "quantities": [{"quantity": "the neutral defect's formation energy, with every element from its own phase, in eV", "methods_and_checks": ["Plane-wave DFT, of single defects or pairs in free-standing monolayers, in cells of 72 to 252 sites at Γ, with no spin–orbit coupling. Each charge's lowest shape and spin was searched for, and charged cells are corrected to a lone defect. HSE06, r²SCAN+rVV10 and rev-vdW-DF2 are relaxed on their own lattices. The screened hybrid, whose exact exchange follows the sheet's screening, is a single point on HSE06's structure. X_Y is X on a site of Y, v a vacancy, ad an adatom and i an interstitial. The levels missed their lab check, by about 15% of the gap against 12 that were measured on substrates, and ordered those no better than chance. HSE06's type of doping was right in 24 of 26 cases. No formation energy was checked against a measurement."], "members": [{"member": "C_B–v_N in h-BN", "HSE06": 10.3, "r²SCAN+rVV10": 10.39, "rev-vdW-DF2": 9.92}, {"member": "C_Sn–v_S in SnS₂", "note": "At the charge 0, r²SCAN+rVV10 has another shape or spin than HSE06, and rev-vdW-DF2 starts from that.", "HSE06": 5.28, "r²SCAN+rVV10": 5.57, "rev-vdW-DF2": 4.64}], "agreement": {"margin": 0.1, "all methods": {"on_each_member's_sign": {"agree": 2, "disagree": 0}, "on_each_pair's_order": {"agree": 1, "disagree": 0}}, "r²SCAN+rVV10 against HSE06": {"on_each_member's_sign": {"agree": 2, "disagree": 0}, "on_each_pair's_order": {"agree": 1, "disagree": 0}, "mean_difference": 0.19, "mean_absolute_difference_as_percent_of_the_mean_size": 2.4, "mean_absolute_difference_in_changes_between_members_as_percent_of_their_mean_size": 4.0}, "rev-vdW-DF2 against HSE06": {"on_each_member's_sign": {"agree": 2, "disagree": 0}, "on_each_pair's_order": {"agree": 1, "disagree": 0}, "mean_difference": -0.51, "mean_absolute_difference_as_percent_of_the_mean_size": 6.5, "mean_absolute_difference_in_changes_between_members_as_percent_of_their_mean_size": 5.2}}}, {"quantity": "the (+1/0) level, in eV above the middle of each method's own gap", "methods_and_checks": ["Plane-wave DFT, of single defects or pairs in free-standing monolayers, in cells of 72 to 252 sites at Γ, with no spin–orbit coupling. Each charge's lowest shape and spin was searched for, and charged cells are corrected to a lone defect. HSE06, r²SCAN+rVV10 and rev-vdW-DF2 are relaxed on their own lattices. The screened hybrid, whose exact exchange follows the sheet's screening, is a single point on HSE06's structure. X_Y is X on a site of Y, v a vacancy, ad an adatom and i an interstitial. The levels missed their lab check, by about 15% of the gap against 12 that were measured on substrates, and ordered those no better than chance. HSE06's type of doping was right in 24 of 26 cases. No formation energy was checked against a measurement."], "members": [{"member": "C_B–v_N in h-BN", "note": "HSE06's gap is 5.67 eV.", "HSE06": -1.18, "screened hybrid": -0.89, "r²SCAN+rVV10": -1.38, "rev-vdW-DF2": -1.29}, {"member": "C_Sn–v_S in SnS₂", "note": "HSE06's gap is 2.52 eV. At the charge 0, r²SCAN+rVV10 has another shape or spin than HSE06, and rev-vdW-DF2 starts from that.", "HSE06": 0.39, "screened hybrid": 0.41, "r²SCAN+rVV10": 0.24, "rev-vdW-DF2": 0.08}], "agreement": {"margin": 0.1, "all methods": {"on_each_member's_sign": {"agree": 1, "disagree": 0, "too_close_to_tell": 1}, "on_each_pair's_order": {"agree": 1, "disagree": 0}}, "screened hybrid against HSE06": {"on_each_member's_sign": {"agree": 2, "disagree": 0}, "on_each_pair's_order": {"agree": 1, "disagree": 0}, "mean_difference": 0.155, "mean_absolute_difference_as_percent_of_the_mean_size": 19.7, "mean_absolute_difference_in_changes_between_members_as_percent_of_their_mean_size": 17.2}, "r²SCAN+rVV10 against HSE06": {"on_each_member's_sign": {"agree": 2, "disagree": 0}, "on_each_pair's_order": {"agree": 1, "disagree": 0}, "mean_difference": -0.175, "mean_absolute_difference_as_percent_of_the_mean_size": 22.3, "mean_absolute_difference_in_changes_between_members_as_percent_of_their_mean_size": 3.2}, "rev-vdW-DF2 against HSE06": {"on_each_member's_sign": {"agree": 1, "disagree": 0, "too_close_to_tell": 1}, "on_each_pair's_order": {"agree": 1, "disagree": 0}, "mean_difference": -0.21, "mean_absolute_difference_as_percent_of_the_mean_size": 26.8, "mean_absolute_difference_in_changes_between_members_as_percent_of_their_mean_size": 12.7}}}, {"quantity": "the (0/-1) level, in eV above the middle of each method's own gap", "methods_and_checks": ["Plane-wave DFT, of single defects or pairs in free-standing monolayers, in cells of 72 to 252 sites at Γ, with no spin–orbit coupling. Each charge's lowest shape and spin was searched for, and charged cells are corrected to a lone defect. HSE06, r²SCAN+rVV10 and rev-vdW-DF2 are relaxed on their own lattices. The screened hybrid, whose exact exchange follows the sheet's screening, is a single point on HSE06's structure. X_Y is X on a site of Y, v a vacancy, ad an adatom and i an interstitial. The levels missed their lab check, by about 15% of the gap against 12 that were measured on substrates, and ordered those no better than chance. HSE06's type of doping was right in 24 of 26 cases. No formation energy was checked against a measurement."], "members": [{"member": "C_B–v_N in h-BN", "note": "HSE06's gap is 5.67 eV.", "HSE06": 2.42, "screened hybrid": 2.62, "r²SCAN+rVV10": 2.01, "rev-vdW-DF2": 2.09}, {"member": "C_Sn–v_S in SnS₂", "note": "HSE06's gap is 2.52 eV. At the charge 0, r²SCAN+rVV10 has another shape or spin than HSE06, and rev-vdW-DF2 starts from that.", "HSE06": 1.07, "screened hybrid": 1.03, "r²SCAN+rVV10": 1.04, "rev-vdW-DF2": 0.95}], "agreement": {"margin": 0.1, "all methods": {"on_each_member's_sign": {"agree": 2, "disagree": 0}, "on_each_pair's_order": {"agree": 1, "disagree": 0}}, "screened hybrid against HSE06": {"on_each_member's_sign": {"agree": 2, "disagree": 0}, "on_each_pair's_order": {"agree": 1, "disagree": 0}, "mean_difference": 0.08, "mean_absolute_difference_as_percent_of_the_mean_size": 6.9, "mean_absolute_difference_in_changes_between_members_as_percent_of_their_mean_size": 17.8}, "r²SCAN+rVV10 against HSE06": {"on_each_member's_sign": {"agree": 2, "disagree": 0}, "on_each_pair's_order": {"agree": 1, "disagree": 0}, "mean_difference": -0.22, "mean_absolute_difference_as_percent_of_the_mean_size": 12.6, "mean_absolute_difference_in_changes_between_members_as_percent_of_their_mean_size": 28.1}, "rev-vdW-DF2 against HSE06": {"on_each_member's_sign": {"agree": 2, "disagree": 0}, "on_each_pair's_order": {"agree": 1, "disagree": 0}, "mean_difference": -0.225, "mean_absolute_difference_as_percent_of_the_mean_size": 12.9, "mean_absolute_difference_in_changes_between_members_as_percent_of_their_mean_size": 15.6}}}]}